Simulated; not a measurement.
{"formula": "C3H9Br3P2", "space_group": "P2_1/c", "property": "refractive index and optical absorption", "method": {"name": "r²SCAN+rVV10 by independent particles, moved to HSE06's gap, without excitons, local fields, phonons or spin–orbit coupling", "program": "dft", "known_error": "In our tests on three crystals of molecules or rare-gas atoms the refractive index was 6 to 9% too high, partly because their relaxed cells are denser than the measured ones."}, "notes": ["Local fields, which are strong in a molecule or a molecular ion, would lower the index most along its bonds, and can halve the birefringence.", "The onsets rest on HSE06's gap, which is too narrow in such crystals, and leave out excitons, which lower a real edge and so take back much of that error, or reverse it. In our two tests, that gap lay 0.3 and 0.4 eV above the measured edge of absorption.", "Coordinates of k are in the reciprocal axes of the conventional cell.", "The remaining notes are on the crystal's structure and ground state.", "In a crystal of molecules, the gap in r²SCAN+rVV10 was typically 35 to 45% narrower than by G₀W₀ in our tests."], "structure": {"cell": {"a": 7.092, "b": 16.81, "c": 8.988, "beta": 120.83}, "sites": [["C", "4e", 0.1208, 0.0976, 0.4578], ["C", "4e", 0.2956, 0.0879, 0.8303], ["C", "4e", 0.3267, 0.233, 0.6778], ["H", "4e", 0.0331, 0.6153, 0.0508], ["H", "4e", 0.1344, 0.1098, 0.8], ["H", "4e", 0.1247, 0.0335, 0.441], ["H", "4e", 0.1373, 0.128, 0.358], ["H", "4e", 0.1699, 0.2456, 0.669], ["H", "4e", 0.2979, 0.0232, 0.8304], ["H", "4e", 0.3297, 0.2385, 0.0703], ["H", "4e", 0.4198, 0.1097, 0.9577], ["H", "4e", 0.4627, 0.2444, 0.2996], ["P", "4e", 0.3436, 0.1269, 0.6666], ["P", "4e", 0.3288, 0.5845, 0.7964], ["Br", "4e", 0.1512, 0.5945, 0.5009], ["Br", "4e", 0.2257, 0.7179, 0.8382], ["Br", "4e", 0.4904, 0.0621, 0.3084]], "relaxed_in": "r²SCAN+rVV10", "starting_structure": "a calculated one from the Materials Project"}, "values": {"refractive_index_at_long_wavelengths": 2.0, "electronic_permittivity": 4.0, "refractive_index_at_589_nm": 2.09, "refractive_index_at_589_nm_by_polarisation": {"at 7° from a": 1.93, "nearly perpendicular to the ab plane": 2.11, "along b": 2.23}, "birefringence_at_long_wavelengths": 0.23, "birefringence_at_589_nm": 0.298, "abbe_number": 13, "onset_of_direct_absorption_at_1_per_μm_eV": 3.49, "onset_above_band_gap_eV": 0.03, "onset_of_direct_absorption_at_10_per_μm_eV": 3.64, "direct_absorption_at_589_nm_per_μm": 0, "efficiency_of_an_ideal_solar_cell_0.5_μm_thick_by_direct_absorption_percent": 1.3}, "ground_state": {"method": "r²SCAN+rVV10", "program": "dft", "energy_above_hull_meV_per_atom": 8, "magnetic_order": "none"}, "notes_on_the_results": {"notes": ["Every transition is moved up by 0.66 eV, which makes the least direct gap 3.49 eV, as in HSE06. The band gap in HSE06 is 3.46 eV, and without phonons nothing is absorbed between the two.", "The transition across r²SCAN+rVV10's least direct gap, at a point near k = (0.11, 0, 0.22), is weak: its Kane energy 2|p|²/m is 0.59 eV, as a mean over polarisations. The first transition at that point whose mean Kane energy is 1 eV or more lies 0.48 eV higher.", "Some polarisation reaches 1 per μm at 3.49 eV, and at 3.63 eV all of them do, a spread of 0.14 eV. The first polarisation lies at 11° from c and the last at 18° from a, 88° apart.", "Up to 10 eV, the mean ε₂, smoothed by 0.1 eV, has peaks of 4.2 at 4.2 eV, 4.4 at 5.2 eV and 4.7 at 7.8 eV."]}, "run_times": {"this_property": ["HSE06 single point with band energies (68 atoms, 6 k-points, bands at 9 k-points): 31 s on 32 vCPUs (Intel Xeon).", "r²SCAN+rVV10 single point with independent-particle optics (68 atoms, 20 k-points, 302 bands, k·p interpolation between the k-points): 2.1 min on 16 vCPUs (Intel Xeon).", "r²SCAN+rVV10 single point with independent-particle optics (68 atoms, 20 k-points, 1 k-point for the optics, 104 empty bands): 79 s on 16 vCPUs (Intel Xeon).", "Together these used 71 vCPU-minutes."]}}